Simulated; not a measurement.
{"formula": "CaFeIr", "space_group": "Imma", "property": "orbital make-up of the electronic states", "method": {"name": "r²SCAN, with Löwdin's projections of the states", "program": "our DFT code", "known_error": "In our tests on 61 crystals, our DFT code and VASP agreed within 0.05 eV on a centre and 1 point on a share nine times in ten, but another choice of orbitals often changes a share by 10 to 60% of itself, and typically moves a centre by 0.1 eV, or by 0.3 for an early metal's d and 0.7 for a metal's p."}, "notes": ["Our DFT code projects the states on free atoms' orbitals, made orthogonal by Löwdin's method, and our own script averages over energy, so counts and shares are approximate.", "A shell's centre is the mean energy of the middle 80% of its filled states, over all its element's atoms, and its marks are the means around their 10% and 90% points. Its count includes its share of the bonds, so a formally empty shell has one too.", "Energies are from the Fermi level, and states are counted down to −12 eV. A shell may have gaps between its marks, so its centre is a mean and needn't be a level. Weight in a distant band can pull a mark far out, and the centre too.", "Densities of states are of both spins, and are converged to about 5%, except beside narrow peaks and in dips. Those at the Fermi level are averaged over about 0.1 eV, so beside a steep edge they take in its tail.", "The rest of the states lies in shells that aren't named, such as most elements' outer s, or in no orbital, as between the atoms. Most metals' empty p shells aren't projected on, so their neighbours' counts and shares take in part of that weight.", "The empty d shell of Ca is projected on for the shares, and not for the counts.", "The d shell of Ca is wide enough to take in part of the neighbours' states, so its weight at the Fermi level can be too high.", "These states are calculated without spin–orbit coupling, which would split Ir 5d.", "The remaining notes are on the crystal's structure and ground state.", "r²SCAN puts the magnetic metals Cr, Fe and Co too low in energy beside many of their compounds, so one that has been made can seem unstable, most of all where that element is among its competing phases.", "r²SCAN can give a metal moments that are too large, or that the real one lacks, and can choose the wrong order."], "caution": "The crystal's structure or ground state is in some doubt; see the notes after the results.", "values": {"filled_shells": {"Fe 3d": {"electrons_per_atom": 6.6, "centre_eV": -3.06, "lower_mark_eV": -4.6, "upper_mark_eV": -0.8}, "Ir 5d": {"electrons_per_atom": 8.4, "centre_eV": -2.62, "lower_mark_eV": -4.4, "upper_mark_eV": -1.0}}, "states_at_the_fermi_level_per_eV_per_atom": 0.67, "mean_states_per_eV_per_atom_in_ranges_from_the_fermi_level": {"−1.5 to 0 eV": 0.77, "−0.3 to 0 eV": 0.75, "0 to 0.3 eV": 0.8, "0 to 1.5 eV": 0.78}, "shares_at_the_fermi_level_percent": {"Fe 3d": 38, "Ir 5d": 22, "Ca 3d": 18, "the rest": 22}, "states_at_the_fermi_level_per_eV_per_atom_of_its_element": {"Ca 3d": 0.36, "Fe 3d": 0.76, "Ir 5d": 0.45}}, "structure": {"cell": {"a": 5.186, "b": 5.569, "c": 7.213}, "sites": [["Ca", "4e", 0, 0.25, 0.629], ["Fe", "4c", 0.25, 0.25, 0.25], ["Ir", "4a", 0, 0, 0]], "relaxed_in": "r²SCAN", "starting_structure": "a calculated one from the Alexandria database"}, "ground_state": {"method": "r²SCAN", "program": "our DFT code", "energy_above_hull_meV_per_atom": 51, "magnetic_order": "antiferromagnetic"}, "notes_on_the_results": {"notes": ["Within 1.5 eV of the Fermi level the density of states, per eV and atom and averaged over about 0.1 eV, is highest (1.13) at the lower end of that range. Within 1.5 eV of the Fermi level it is lowest (0.60) at +0.80 eV.", "The remaining notes are on the crystal's structure and ground state.", "In its magnetic order, a distortion strains the crystal by up to 0.7%, which is averaged out in the structure that is given."]}, "run_times": {"this_property": ["Our DFT code, r²SCAN single point with density of states, 2 runs (12 atoms, 256 k-points, 1,800-point k-mesh for the density of states, spin-polarised): 49 to 55 s each on 16 vCPUs (AMD EPYC).", "Of these, the runs added for the analysis of the shells (methods run: r²SCAN) used 13 vCPU-minutes.", "Of these, the runs added for the analysis of the Fermi level (methods run: r²SCAN) used 15 vCPU-minutes.", "A calculation may also rest on runs that weren't added for it."]}}